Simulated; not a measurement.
{"formula": "AgCuS", "space_group": "Pnma", "property": "relaxed structure and formation energy", "method": {"name": "r²SCAN", "program": "dft", "known_error": "On compounds other than oxides and halides in our tests, it missed measured formation enthalpies by 0.06 eV per atom and volumes by 1.6% on average. Its competing phases and elements may have used one too. Put on one zero, their energies agreed within 0.13 meV per atom in nine of ten, but about one magnetic run in fifty ended in another state."}, "notes": ["The hull is built from a list of measured and predicted phases of these elements, in the same method. Most of those were relaxed by a learned potential and then loosely by DFT, which in a few left the potential's cell as it was.", "In our tests the cohesive energies of 22 transition metals missed by 0.4 eV per atom on average, and a compound carries its elements' errors in proportion.", "The formation energy is relative to fcc Ag, fcc Cu and orthorhombic S₈.", "r²SCAN puts Cu's and Ag's filled d levels too high, so such a compound's gap is typically 0.6 to 1.1 eV too narrow, and can close."], "caution": "Some of these results are doubtful; see the notes after them.", "structure": {"cell": {"a": 8.156, "b": 3.98, "c": 6.577}, "sites": [["Ag", "4c", 0.0127, 0.25, 0.1787], ["Cu", "4c", 0.24, 0.25, 0.8015], ["S", "4c", 0.2268, 0.25, 0.4519]], "relaxed_in": "r²SCAN", "before_relaxation": {"source": "a measured one from the Crystallography Open Database", "space_group": "Pmc2_1", "cell": {"a": 4.047, "b": 6.592, "c": 7.93}, "sites": [["Ag", "2a", 0, 0.056, 0], ["Ag", "2b", 0.5, 0.4402, 0.0272], ["Cu", "2a", 0, 0.4326, 0.7703], ["Cu", "2b", 0.5, 0.0663, 0.2576], ["S", "2a", 0, 0.2161, 0.2785], ["S", "2b", 0.5, 0.2867, 0.7406]]}}, "values": {"formation_energy_eV_per_atom": -0.178, "energy_above_hull_meV_per_atom": 17, "cohesive_energy_eV_per_atom": 3.42, "band_gap_eV": 0.65, "gap_is_direct": true, "least_direct_gap_eV": 0.65, "density_g_per_cm3": 6.33, "volume_Å3_per_atom": 17.79, "magnetic_order": "none", "dimensions_of_bonding": 3, "is_polar": false, "nearest_neighbours_Å": {"Cu–S": 2.24, "Ag–S": 2.49}, "neighbours": {"Ag": "2 S at 2.49 and 2.51 Å (154° apart), 5 Cu (2 at 2.87, 2 at 2.95 and 1 at 3.10 Å) and 2 Ag at 3.09 Å [2 more S at 3.27 Å]", "Cu": "3 S (2 at 2.24 and 1 at 2.30 Å) and 5 Ag (2 at 2.87, 2 at 2.95 and 1 at 3.10 Å) [CuS₃ trigonal plane]", "S": "3 Cu (2 at 2.24 and 1 at 2.30 Å) and 2 Ag at 2.49 and 2.51 Å"}, "shortest_distances_of_other_pairs_Å": {"Cu–Cu": 3.85}, "lowest_mixture_of_other_formulas": [{"formula": "CuS", "space_group": "R-3m", "share_of_atoms": 0.667, "formation_energy_eV_per_atom": -0.293, "structure_is_from": "our own calculations"}, {"formula": "Ag", "share_of_atoms": 0.333}], "energy_above_that_mixture_meV_per_atom": 17}, "measured": ["Measured at 120 K, in space group Pmc2_1: a = 4.047 Å, b = 6.592 Å and c = 7.930 Å (Baker et al., Acta Crystallographica B, 1991; COD 9011276). The relaxed volume is 0.9% larger. The relaxed crystal is more symmetric than the measured one: its cell's shape differs by strains of up to 2.5%, and its atoms are displaced by up to 0.11 Å.", "Measured on AgCuS (room-temperature orthorhombic (beta), Cmc21): band gap 1.25 eV (powder, 300 K, diffuse reflectance).", "Measured on AgCuS (room-temperature orthorhombic (beta), Cmc21): band gap 0.9 eV (optical diffuse reflectance).", "Measured on AgCuS (stromeyerite, Cmcm): density 6.33 g/cm³ (calculated from X-ray cell).", "Measured on AgCuS (stromeyerite, Cmcm): density 6.194 g/cm³ (X-ray density).", "Measured on AgCuS (stromeyerite, Cmcm): density 6.26 g/cm³ (from X-ray cell).", "Measured on CuAgS (Pmc21): volume 17.58 Å³/atom (13 K, diffraction).", "Measured on CuAgS (Pmc21): volume 17.63 Å³/atom (120 K, diffraction)."], "notes_on_the_results": {"notes": ["DFT reaches this structure both by itself and after a learned potential has taken the relaxation's first steps. No distortion of lower symmetry was looked for, except any that an order of spins or orbitals brings, so the crystal may be unstable against one.", "With a gap as narrow as this crystal's, r²SCAN can put the wrong valley lowest, as it does in Ge.", "The crystal's relaxation began in space group Pmc2_1 with 12 atoms in the primitive cell, and ended within 0.03 Å of the higher symmetry of space group Pnma.", "Through its 3 S, Cu shares corners with 6 Cu (Cu–S–Cu 116 to 125°). That count leaves out Ag.", "The CuS in the mixture lies 8 meV per atom below a measured form, which is in space group P6_3/mmc (COD 9009723).", "Another structure of this formula, a measured one (COD 8103391) in space group Cmcm, lies 1 meV per atom above the crystal, which counts as a tie, and its volume is about 3% larger.", "The relaxed crystal is itself among the listed phases, one from the Materials Project, and the Materials Project or the COD lists a sample in its space group.", "No moments survive from a start with parallel spins.", "The band gap is direct, at Γ."]}, "run_times": {"relaxation_and_ground_state": ["r²SCAN single point, 5 runs (12 atoms): from 16 s (200 k-points) to 24 s (54 k-points, spin-polarised) on 4 vCPUs (AMD EPYC), summing to 1.7 min.", "r²SCAN relaxation, 2 runs (12 atoms): 21 s (54 k-points, 4 steps) and 36 s (90 k-points, 8 steps) on 4 vCPUs (AMD EPYC).", "r²SCAN single point with band energies (12 atoms, 108 k-points, bands at 135 k-points): 12 s on 16 vCPUs (AMD EPYC).", "r²SCAN single point with band energies, 2 runs (12 atoms, 108 k-points): 10 s (bands at 11 k-points) and 12 s (bands at 7 k-points) on 4 vCPUs (AMD EPYC).", "Together these used 15 vCPU-minutes."]}}